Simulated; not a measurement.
{"formula": "ZrTi3Sb4", "space_group": "R3", "property": "Mössbauer parameters", "of": {"nucleus": "121Sb"}, "method": {"name": "r²SCAN", "program": "dft", "known_error": "In our tests its isomer shifts missed 16 measured ones by 0.5 mm/s on average, and its quadrupole couplings missed 83 measured ones of various elements, three of them Sb's, by 10% in the median."}, "notes": ["The parameters are for atoms at rest. Velocities are for the γ ray of 37.13 keV. The coupling is eQVzz, for the ground level's tabulated quadrupole moment Q of −543 mb (Stone, IAEA, INDC(NDS)-0833, 2021). A site's number counts its element's sites in the structure's order.", "The isomer shift is against InSb, from the density at the nucleus by a straight line that is fitted to the measured shifts of 16 sites. In our tests that line put InSb itself at +0.47 mm/s, and not at zero. How well it ranks similar crystals hasn't been tested.", "Spin–orbit coupling is left out, which can move the gradients at and beside Sb. In our tests it moved some heavy elements' by next to nothing, and Bi's in Bi₂Se₃ by over half."], "structure": {"cell": {"a": 7.731, "c": 9.506}, "sites": [["Zr", "3a", 0, 0, 0], ["Ti", "9b", 0.0214, 0.7604, 0.4774], ["Sb", "3a", 0, 0, 0.6955], ["Sb", "9b", 0.1041, 0.3978, 0.9127]], "relaxed_in": "r²SCAN", "starting_structure": "a calculated one from the Open Quantum Materials Database"}, "values": {"sites": {"Sb1": {"isomer_shift_mm_per_s": 0.62, "quadrupole_coupling_mm_per_s": 4.84, "Vzz_1e21_V_per_m2": -11.0, "asymmetry": 0, "Vzz_axis": "along c (towards a neighbouring Zr)"}, "Sb2": {"isomer_shift_mm_per_s": 0.78, "quadrupole_coupling_mm_per_s": 3.63, "Vzz_1e21_V_per_m2": -8.27, "asymmetry": 0.27, "Vzz_axis": "at 23° to its shortest bond (to Ti)"}}, "mean_isomer_shift_mm_per_s": 0.74}, "ground_state": {"method": "r²SCAN", "program": "dft", "energy_above_hull_meV_per_atom": 50, "magnetic_order": "none"}, "notes_on_the_results": {"notes": ["By Löwdin's projections, Sb1's valence shell holds 1.61 s and 3.63 p electrons, of which the p orbital along the axis of Vzz holds 1.25 electrons, and the two across it 1.19 each on average; Sb2's valence shell holds 1.59 s and 3.63 p electrons, of which the p orbital along the axis of Vzz holds 1.23 electrons, and the two across it 1.20 each on average. These counts move charge from anions to cations, so they compare only between sites with like neighbours, and to about 0.03 electron. In our tests an imbalance of under 0.2 electron followed the gradient poorly. In a few test crystals an s electron was worth about −19 mm/s of shift, and a p electron +1."]}, "run_times": {"this_property": ["r²SCAN single point with electric field gradients, 2 runs (8 atoms): 23 s (1,372 k-points) and 43 s (2,662 k-points) on 16 vCPUs (AMD EPYC).", "r²SCAN single point (8 atoms, 648 k-points): 56 s on 4 vCPUs (AMD EPYC).", "Together these used 21 vCPU-minutes."]}}